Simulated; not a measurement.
{"formula": "SrZnCl4", "space_group": "I4_1/a", "property": "Seebeck coefficient against doping and temperature", "of": {"carriers": "holes"}, "method": {"name": "Boltzmann equation at a constant relaxation time, on HSE06's bands with spin–orbit coupling, as our own script fitted them to its levels and r²SCAN's", "program": "The DFT code and BoltzTraP2 26.3.1", "known_error": "In our only tests with gaps over 1 eV in r²SCAN, on three oxides and TiCoSb, whose gaps reach 2.2 eV, it fell short of all 14 measured coefficients, typically by a third."}, "notes": ["BoltzTraP2 interpolated the bands from 103 k-points that symmetry leaves distinct, and misses further points near the edges by about 1 meV.", "Each mass is that of one parabolic band with as many holes and the same conductivity or Seebeck coefficient.", "The values without an axis are for grains of all orientations side by side.", "While one sign of carrier conducts, the coefficient depends on how the relaxation time changes with energy, and not on its length. The second set of values has scattering in proportion to the density of states, which in doped crystals missed measurements by more, nearly always falling short, and sometimes had the wrong sign.", "Doping only moves the Fermi level in the static crystal's bands, which is crude at 10²¹ per cm³. Phonon drag and polarons are left out, and whether the crystal can be so doped or so heated isn't calculated.", "The remaining notes are on the crystal's structure and ground state.", "The gap of a halide in r²SCAN+rVV10 is typically 25 to 35% too narrow, by our tests."], "caution": "Some of these results are doubtful; see the notes after them.", "values": {"net_doping_per_cm3": [1e+18, 1e+19, 1e+20, 1e+21], "seebeck_coefficient_microvolt_per_K": {"300 K": [683, 486, 295, 130], "600 K": [773, 574, 377, 184], "900 K": [810, 612, 414, 217]}, "seebeck_coefficient_with_scattering_by_density_of_states_microvolt_per_K": {"300 K": [573, 376, 192, 72], "600 K": [701, 502, 307, 132], "900 K": [760, 561, 364, 174]}, "seebeck_coefficient_by_axis_microvolt_per_K": {"a": {"300 K": [688, 491, 300, 133], "600 K": [772, 573, 375, 181], "900 K": [803, 605, 406, 208]}, "c": {"300 K": [630, 432, 237, 67], "600 K": [788, 590, 396, 238], "900 K": [889, 691, 494, 310]}}, "conductivity_over_relaxation_time_1e18_per_ohm_m_s": {"300 K": [0.0085, 0.085, 0.83, 7.1], "600 K": [0.0062, 0.061, 0.61, 5.5], "900 K": [0.0047, 0.047, 0.46, 4.3]}, "conductivity_over_relaxation_time_by_axis_1e18_per_ohm_m_s": {"a": {"300 K": [0.012, 0.12, 1.1, 10], "600 K": [0.0086, 0.086, 0.85, 7.8], "900 K": [0.0064, 0.064, 0.64, 5.8]}, "c": {"300 K": [0.0021, 0.021, 0.2, 1.0], "600 K": [0.0012, 0.012, 0.11, 0.97], "900 K": [0.0011, 0.011, 0.11, 1.1]}}, "fermi_level_below_the_valence_band_top_eV": {"300 K": [-0.13, -0.07, -0.01, 0.07], "600 K": [-0.34, -0.22, -0.1, 0.03], "900 K": [-0.57, -0.39, -0.21, -0.02]}, "conductivity_mass_in_electron_masses": {"300 K": [3.3, 3.3, 3.4, 4.0], "600 K": [4.6, 4.6, 4.6, 5.1], "900 K": [6.1, 6.1, 6.1, 6.6]}, "seebeck_mass_in_electron_masses": {"300 K": [4.4, 4.4, 4.5, 5.0], "600 K": [4.3, 4.3, 4.3, 4.2], "900 K": [3.9, 3.9, 3.9, 3.7]}, "highest_power_factor_over_relaxation_time_1e10_W_per_m_K2_s": {"300 K": 12, "600 K": 19, "900 K": 20}, "doping_at_that_power_factor_per_cm3": {"300 K": 8e+20, "600 K": 1e+21, "900 K": 1e+21}, "seebeck_coefficient_at_that_power_factor_microvolt_per_K": {"300 K": 148, "600 K": 184, "900 K": 217}, "gap_of_these_bands_eV": 6.03}, "structure": {"origin_choice": 2, "cell": {"a": 6.468, "c": 14.276}, "sites": [["Sr", "4a", 0, 0.25, 0.125], ["Zn", "4b", 0, 0.25, 0.625], ["Cl", "16f", 0.1572, 0.0078, 0.2927]], "relaxed_in": "r²SCAN+rVV10", "starting_structure": "a calculated one from the Materials Project"}, "ground_state": {"method": "r²SCAN+rVV10", "program": "dft", "energy_above_hull_meV_per_atom": 0, "magnetic_order": "none"}, "notes_on_the_results": {"notes": ["The bands are r²SCAN's, corrected by a fit to HSE06's own levels at 36 k-points. Near the edges the fit misses a point that is left out of it by about 1 meV, on average.", "The bands have a gap of 6.03 eV, against a gap of 5.23 eV in r²SCAN with spin–orbit coupling.", "Within 0.3 eV of their top, the valence bands have maxima at Γ (one valley), at Γ (one valley, 0.04 eV lower), at Γ (one valley, 0.20 eV lower) and at a point near k = (0.12, 0.4, 0.98) (4 valleys, 0.29 eV lower). Here k is in the reciprocal axes of the conventional cell. Valleys with a barrier of under 15 meV between them count as one.", "The highest power factor is sought among the dopings of 10¹⁷ to 10²¹ per cm³ that give the coefficient the carriers' own sign, and leave the Fermi level within 0.5 eV of the gap. At 600 and 900 K it is still rising at one of those limits.", "The remaining notes are on the crystal's structure and ground state.", "Only estimates put some other structures of this formula higher, so one may still be lower. They rest partly on a stored DFT result in the DFT code's r²SCAN, shifted by a fit to the scale of the DFT code's r²SCAN+rVV10, and partly on a structure that a learned potential relaxed, and DFT didn't."]}, "run_times": {"this_property": ["r²SCAN single point, 2 runs (12 atoms): 7 s (32 k-points) and 14 s (128 k-points) on 4 vCPUs (AMD EPYC).", "r²SCAN single point with band energies, 2 runs (12 atoms, 32 k-points): 7 s (bands at 3 k-points) and 16 s (bands at 49 k-points) on 4 vCPUs (AMD EPYC).", "r²SCAN+SOC single point with band energies, 5 runs (12 atoms, 32 k-points): from 6 s (bands at 8 k-points) to 31 s (bands at 80 k-points) on 16 vCPUs (AMD EPYC), summing to 75 s.", "Gaussian-process model of a hybrid's correction to the bands, 3 runs: 1 to 2 s each on 4 vCPUs (AMD EPYC), summing to 4 s.", "HSE06+SOC single point with band energies, 2 runs (12 atoms, 16 k-points, light settings): 78 s (bands at 13 k-points) and 1.9 min (bands at 18 k-points) on 16 vCPUs (AMD EPYC).", "BoltzTraP2, band interpolation and Boltzmann transport (12 atoms, 14 bands, 103 irreducible k-points): 7 s on 4 vCPUs (AMD EPYC).", "BoltzTraP2, band interpolation and search for valleys (12 atoms, 14 bands, 103 irreducible k-points): 3 s on 4 vCPUs (AMD EPYC).", "Together these used 75 vCPU-minutes."]}}